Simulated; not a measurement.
{"material": "amorphous As₃₇Ag₅S₅₈", "nominal_atomic_percent": {"Ag": 5.0, "As": 37.0, "S": 58.0}, "how_its_cells_were_made": "The learned potential PET-MAD-S 1.6 cooled 6 melts of about 100 atoms (starting temperature 1100 to 1400 K) at 12 to 15 K/ps, under 1 GPa and with its pressure corrected to DFT's, to 45% of their starting temperature, and then to 300 K in a few ps. VASP, in r²SCAN+rVV10 without spin, then relaxed each glass's atoms and volume at 0 K. The melts were cooled under a load, which was chosen to bring six trial glasses near their measured densities. So fast a quench leaves more disorder than a real glass has, and the composition may really crystallise or unmix.", "cell": "Number 2 of 6. One cell's values scatter about the glass's.", "atoms_in_the_cell": {"Ag": 5, "As": 37, "S": 58}, "structure": {"method": "A learned potential's quench, last relaxed in r²SCAN+rVV10 by our DFT code.", "cubic_cell_side_angstrom": 13.472, "positions_angstrom": {"Ag": [[5.46, 2.47, 9.75], [6.52, 3.78, 12.62], [6.03, 7.85, 13.17], [1.03, 6.66, 4.76], [0.37, 11.87, 12.21]], "As": [[5.94, 12.34, 10.38], [5.01, 6.54, 7.32], [12.71, 5.98, 1.83], [7.88, 3.38, 2.66], [5.92, 10.96, 12.48], [9.42, 12.04, 9.64], [7.74, 1.06, 7.17], [12.54, 0.15, 8.69], [4.89, 2.01, 5.34], [9.09, 8.51, 11.04], [8.88, 8.34, 5.06], [9.03, 11.04, 1.84], [5.1, 7.72, 3.38], [13.03, 4.16, 6.71], [8.43, 4.12, 9.32], [2.01, 5.01, 13.46], [3.72, 9.8, 6.25], [3.98, 12.13, 1.75], [1.15, 12.74, 3.81], [2.84, 8.35, 4.36], [12.59, 8.69, 12.74], [11.97, 10.37, 8.1], [3.72, 5.62, 10.61], [11.53, 2.76, 10.4], [10.62, 8.61, 2.25], [2.65, 8.58, 11.91], [0.63, 2.15, 0.51], [10.47, 2.48, 4.88], [3.3, 0.41, 6.53], [6.71, 7.42, 9.07], [1.67, 2.11, 10.11], [12.19, 7.02, 7.82], [2.45, 11.67, 9.12], [1.8, 2.57, 4.45], [8.23, 11.71, 5.13], [5.75, 1.16, 13.03], [4.63, 5.28, 2.42]], "S": [[11.17, 5.42, 6.53], [3.22, 3.46, 11.25], [0.74, 6.04, 7.28], [10.45, 10.53, 3.55], [3.53, 3.81, 5.23], [9.69, 4.24, 3.78], [4.98, 9.03, 1.67], [0.57, 10.55, 3.84], [8.53, 8.02, 13.04], [4.71, 0.86, 1.48], [7.67, 12.43, 2.98], [8.79, 10.78, 11.39], [2.44, 3.22, 1.36], [1.0, 0.95, 11.96], [12.22, 10.87, 0.49], [3.29, 12.64, 4.59], [1.39, 1.55, 6.5], [7.08, 5.62, 10.43], [8.53, 1.34, 5.07], [9.63, 2.43, 0.24], [6.53, 12.76, 6.34], [12.17, 8.83, 6.42], [12.33, 7.6, 3.42], [4.66, 8.54, 11.08], [0.06, 3.67, 9.72], [7.84, 2.5, 10.7], [11.48, 8.64, 10.86], [3.88, 4.94, 8.44], [4.52, 0.47, 11.09], [0.17, 4.14, 4.41], [11.61, 12.4, 10.36], [8.62, 6.94, 7.86], [13.37, 4.06, 13.05], [11.55, 6.84, 0.07], [1.45, 10.22, 10.62], [8.69, 4.22, 0.64], [6.65, 5.03, 3.5], [9.69, 10.33, 8.15], [1.78, 12.84, 1.64], [3.79, 11.5, 13.06], [1.82, 10.73, 7.12], [10.49, 4.75, 10.25], [1.74, 6.72, 10.8], [7.18, 12.93, 13.02], [5.07, 5.52, 0.26], [10.94, 1.75, 8.37], [12.15, 12.32, 6.85], [7.07, 9.75, 5.24], [10.67, 12.21, 0.5], [2.12, 9.73, 2.73], [6.04, 2.62, 7.23], [8.72, 7.57, 2.95], [1.36, 6.67, 1.46], [3.43, 8.1, 7.73], [7.98, 6.47, 5.97], [11.0, 1.08, 3.06], [11.29, 2.35, 1.5], [4.64, 11.25, 8.87]]}}, "density": {"method": "The volume that VASP's r²SCAN+rVV10 gave after the learned potential's quench.", "known_error": "It was about 4% under the measured density in 32 chalcogenide glasses and films.", "g_per_cm3": 3.51}, "thermal_conductivity": {"method": "Calculated by the harmonic theory of Allen and Feldman, in r²SCAN+rVV10 without spin, by our plane-wave PAW DFT code. That relaxed the cell's atoms again at its volume, to 0.003 eV/Å, and found its force constants by perturbation theory, at 420 eV and Γ. They were interpolated to 4×4×4 wavevectors, with the long-ranged forces of the Born charges. A mode's diffusivity sums its couplings to the others by the heat flux, and we gave that sum's delta function a Gaussian's standard deviation of 0.55 meV, which is four spacings of the lower half of the modes. The modes have Bose–Einstein statistics, and the structure is frozen at every temperature. Anharmonicity, the long free paths of sound waves, any electrons' heat and a film's interfaces are left out.", "known_error": "It usually reads low, and it failed its check on changes. For about 35 chalcogenide glasses and films at room temperature, it gave a median of about 0.75 of the measured value, and 0.6 to 1.15 for eight in ten. Most bulk selenides read about 0.7, as did Ge₂Sb₂Te₅, the best-measured film, while one laboratory's films and two Te-rich glasses mostly read high. It followed the changes among bulk Ge–Ga–Se glasses, but among like tellurides it did worse than assuming none. Other temperatures are unchecked, and many such glasses soften or crystallise below 600 K.", "cautions": ["Some of these results are doubtful; see the notes after them."], "at_300_k_w_per_m_k": 0.206, "along_x_y_and_z_at_300_k_w_per_m_k": [0.199, 0.221, 0.197], "by_temperature_w_per_m_k": {"100 K": 0.17, "150 K": 0.188, "200 K": 0.198, "250 K": 0.203, "300 K": 0.206, "400 K": 0.209, "500 K": 0.211, "600 K": 0.212}, "notes_on_the_results": {"cautions": ["In this cell, some interpolated modes away from Γ are imaginary, and are left out."]}}, "dielectric_response": {"method": "Perturbation theory in r²SCAN+rVV10 by our DFT code, on one shifted k-point, with the ions' part from the harmonic modes at Γ. One soft mode can dominate that part in a cell.", "known_error": "These weren't checked against measurements, and defect levels in a quenched cell's gap can inflate them. In 99 chalcogenide cells the electronic constant was a median 6% above that of a method in VASP, and the static one 9%.", "electronic_dielectric_constant": 7.71, "static_dielectric_constant": 13.7, "mean_born_charges_e": {"Ag": 1.09, "As": 1.93, "S": -1.33}}, "run_times": ["r²SCAN+rVV10 relaxation, perturbation theory with a field and Allen–Feldman sums in our DFT code (100 atoms): 2,247 s on 16 vCPUs (AMD EPYC)."]}